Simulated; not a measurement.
{"material": "amorphous SiO₂/largely crystalline HfO₂ with an oxide layer of 75% Na and 25% Sn", "family": "dipole layers between amorphous silica and largely crystalline hafnia", "design": {"dopant": "Sn", "codopant": "Na", "share": 75}, "added_cations_1e14_per_cm2": {"Na": 5.44, "Sn": 1.81}, "method": "Learned potentials made this structure. NEP89 quenched the two films, and PET-MAD relaxed them, and then, with every mass set to 25 u, melted the middle of the stack at 5000 K, held it at 3200 K for 4.5 ps, cooled it to 1400 K in 9 ps and then to 100 K, and relaxed it. r²SCAN at 500 eV (PAW, Γ point, dipole correction) then relaxed it for up to 12 steps, towards 0.12 eV/Å. Atoms tagged 0 stayed where the potentials put them, and those tagged 2 moved as one body. The undoped stacks' and crystalline oxides' values were calculated beforehand in the DFT code, with the same PAW files. A threshold shift is the vacuum step of a blank, which is the same stack with a layer of HfO₂, less this stack's.", "check_against_measurements": "This method missed its check: for six elements, differences between mean shifts were 0.32 V off, where 0.25 was allowed and predicting no change gives 0.44. That supports a large change's direction, and not its size. The other quantities are unchecked. No measured shift was compared for Na. No measured shift was compared for Sn.", "limits": "There is no silicon channel, gate metal or fixed charge, and the layer was put at the interface by hand. The potentials have no explicit long-range electrostatics. PET-MAD's energies favour large dipoles more than r²SCAN's do, so it probably exaggerates differences between layers. The slab's free faces can set its gap. The melt's height is fixed by an assumed volume for each oxide, which the added thickness mostly repeats.", "note": "This is one small glass. Its step scatters from glass to glass by 0.6 to 1.2 V, depending on the layer, so only the mean of many is a prediction. A state's shares are as the DFT code divides it among the atoms, and another division would give other shares.", "zero_of_the_shifts": "The blank only adds HfO₂ to HfO₂, which should shift nothing, yet its vacuum step lies 0.26 ± 0.05 V from that of the stack with no layer, for an unknown cause. So the zero of these shifts is unsure by about that much, and those from the blank were mostly more negative than the measured ones.", "threshold_shift_of_all_cells_V": {"mean": -1.238, "standard_error": 0.077, "cells": 121, "mean_from_the_stack_with_no_layer": -0.966}, "r2SCAN": {"vacuum_step_hafnia_less_silica_eV": -1.437, "slab_gap_eV": 2.606, "highest_filled_state_shares": {"Si": 0.05, "O": 0.94, "Hf": 0.0, "Sn": 0.0, "Na": 0.01}, "lowest_empty_state_shares": {"Si": 0.03, "O": 0.54, "Hf": 0.05, "Sn": 0.36, "Na": 0.02}, "threshold_shift_V": 0.171, "largest_force_left_eV_per_angstrom": 0.06, "dopants": {"Na": {"effective_coordination_number": 4.24, "oxygen_bond_angstrom": 2.352, "share_of_its_oxygens_on_Si": 0.56, "share_of_its_oxygens_on_Hf": 0.56}, "Sn": {"effective_coordination_number": 4.38, "oxygen_bond_angstrom": 1.985, "share_of_its_oxygens_on_Si": 0.44, "share_of_its_oxygens_on_Hf": 0.56}}, "Si_O_Si_bridges": 43, "oxygens_on_one_Si": 10, "O_O_bonds": 0}, "structure_from_the_learned_potentials": {"cell_angstrom": [10.5, 10.5, 28.0], "elements": "Si O Si O O O O O O Si O O Si O O O Si O O O Si O O O Si O O O O O Si O Si Si Si Si Si Si O O O O O Si Si O O O Si O O Si O Si Si O O Si O Si O O O O Si O O O O O Si O O O O Hf O O O O Hf O O Hf O Hf Hf O O O O O Hf O Hf O Hf O Hf Hf Hf O Hf O Hf O Hf O Hf O O Hf O O Hf O Hf O O O O O O Hf Hf Hf Hf O O O O Hf O O O O O O O O O Hf O O Sn O O Na O Na Sn O Na Na Na O O O Na", "tags": "110101100111101110000000111110101111000111001001001010011001101110010001122221121222121211112112111212122211222112112211121112211222222211112212111111111111111", "positions_angstrom": [[8.435, 3.998, 12.687], [7.807, 4.656, 14.016], [9.562, 9.841, 6.29], [1.107, 5.97, 13.882], [8.583, 8.67, 5.682], [10.045, 4.309, 12.533], [0.266, 9.1, 11.862], [3.155, 3.699, 7.846], [9.185, 4.072, 5.586], [0.819, 5.418, 12.426], [1.91, 0.323, 9.518], [9.25, 8.112, 9.874], [7.637, 8.017, 9.533], [2.905, 9.26, 7.578], [4.149, 9.595, 9.949], [5.674, 3.268, 9.667], [2.633, 9.429, 9.216], [1.441, 1.63, 7.281], [7.373, 2.01, 5.765], [2.531, 6.176, 7.295], [7.741, 3.559, 6.217], [5.068, 5.57, 7.575], [2.299, 7.861, 5.355], [6.284, 1.317, 8.037], [1.798, 1.584, 10.585], [1.356, 2.829, 9.576], [0.32, 6.515, 11.295], [6.111, 0.799, 11.398], [5.063, 9.284, 12.466], [8.574, 0.166, 7.307], [6.842, 7.296, 14.182], [7.752, 3.458, 7.872], [3.497, 5.787, 11.276], [6.889, 2.612, 8.952], [7.701, 1.307, 11.387], [5.441, 9.808, 10.979], [7.122, 0.737, 6.78], [2.515, 6.272, 5.678], [0.587, 4.054, 7.301], [3.209, 7.247, 11.966], [3.203, 1.8, 11.225], [3.451, 5.722, 9.669], [2.121, 0.061, 5.377], [1.067, 1.28, 5.712], [6.661, 5.935, 11.456], [4.037, 5.784, 5.201], [10.129, 0.573, 5.378], [1.559, 8.284, 9.719], [3.575, 5.255, 8.13], [0.416, 9.106, 6.802], [7.938, 2.419, 12.584], [7.108, 8.424, 6.381], [7.628, 4.66, 11.444], [5.492, 5.781, 6.015], [1.964, 9.177, 6.252], [6.75, 9.185, 10.239], [5.082, 5.45, 11.688], [1.657, 3.068, 8.017], [7.347, 8.009, 7.941], [10.246, 0.066, 12.325], [6.913, 6.664, 10.055], [6.373, 9.893, 6.222], [2.298, 4.829, 11.85], [10.387, 0.32, 13.918], [0.218, 7.999, 10.656], [0.985, 2.749, 5.003], [1.237, 5.369, 5.13], [8.018, 1.931, 9.95], [6.233, 7.219, 5.749], [6.572, 4.59, 5.689], [0.334, 4.105, 5.7], [7.205, 6.994, 12.621], [6.934, 8.844, 14.628], [2.345, 8.118, 21.176], [0.582, 3.184, 22.992], [4.094, 7.004, 21.463], [5.84, 5.598, 20.977], [0.678, 1.554, 19.299], [4.046, 1.492, 19.325], [7.598, 0.377, 22.928], [5.657, 0.243, 18.786], [4.09, 3.188, 22.99], [0.589, 0.375, 22.934], [4.088, 1.753, 21.465], [7.223, 2.778, 15.538], [0.594, 7.001, 21.47], [9.448, 5.44, 18.866], [7.586, 3.187, 22.987], [9.123, 3.571, 18.131], [2.216, 4.187, 17.229], [8.24, 0.098, 16.526], [2.423, 1.701, 17.291], [9.337, 4.337, 22.565], [5.605, 1.492, 17.253], [5.77, 5.523, 18.845], [2.333, 0.341, 20.98], [7.828, 2.205, 17.289], [2.357, 7.02, 17.312], [6.437, 4.617, 15.635], [2.336, 4.336, 22.565], [2.304, 0.366, 18.787], [5.838, 2.869, 21.17], [0.353, 7.781, 17.388], [4.087, 5.628, 22.931], [0.584, 1.751, 21.463], [4.101, 8.436, 22.991], [7.796, 8.559, 16.594], [0.62, 6.906, 19.315], [5.839, 4.338, 22.559], [7.594, 8.437, 22.989], [5.845, 8.121, 21.168], [4.196, 7.959, 17.245], [0.72, 4.375, 19.279], [9.337, 5.597, 20.984], [2.371, 5.541, 18.821], [4.11, 4.264, 18.906], [9.347, 9.589, 22.56], [9.348, 8.119, 21.176], [4.588, 3.876, 15.682], [9.03, 8.268, 18.13], [6.129, 9.036, 17.665], [0.599, 8.434, 22.997], [6.568, 4.047, 17.644], [4.083, 2.934, 17.389], [0.68, 2.946, 17.841], [7.59, 1.753, 21.459], [5.847, 9.586, 22.56], [7.601, 6.269, 19.274], [3.784, 9.545, 18.46], [5.842, 0.344, 20.977], [7.585, 5.629, 22.937], [7.594, 7.004, 21.464], [4.091, 0.377, 22.933], [2.335, 2.865, 21.18], [9.343, 0.344, 20.973], [2.331, 5.593, 20.981], [0.927, 9.866, 17.488], [5.413, 6.361, 17.043], [4.123, 6.837, 19.276], [3.676, 8.543, 15.36], [0.588, 5.626, 22.942], [2.346, 9.586, 22.565], [7.43, 1.256, 19.145], [9.336, 2.871, 21.171], [10.212, 0.043, 15.844], [5.338, 6.608, 14.278], [7.59, 6.654, 15.522], [7.043, 0.68, 14.343], [0.532, 1.247, 11.56], [4.929, 2.951, 11.724], [4.074, 7.997, 13.54], [10.116, 5.955, 17.054], [9.661, 5.911, 14.868], [9.338, 10.313, 18.952], [4.207, 1.694, 9.047], [10.012, 1.918, 16.507], [8.662, 0.106, 11.893], [9.877, 8.548, 15.702], [2.657, 5.251, 15.271]]}, "structure_after_r2SCAN": {"cell_angstrom": [10.5, 10.5, 28.0], "elements": "Si O Si O O O O O O Si O O Si O O O Si O O O Si O O O Si O O O O O Si O Si Si Si Si Si Si O O O O O Si Si O O O Si O O Si O Si Si O O Si O Si O O O O Si O O O O O Si O O O O Hf O O O O Hf O O Hf O Hf Hf O O O O O Hf O Hf O Hf O Hf Hf Hf O Hf O Hf O Hf O Hf O O Hf O O Hf O Hf O O O O O O Hf Hf Hf Hf O O O O Hf O O O O O O O O O Hf O O Sn O O Na O Na Sn O Na Na Na O O O Na", "tags": "110101100111101110000000111110101111000111001001001010011001101110010001122221121222121211112112111212122211222112112211121112211222222211112212111111111111111", "positions_angstrom": [[8.439, 3.835, 12.559], [7.71, 4.43, 13.862], [9.562, 9.841, 6.29], [1.076, 5.942, 13.781], [8.583, 8.67, 5.682], [10.037, 4.232, 12.48], [0.3, 8.976, 11.759], [3.155, 3.699, 7.846], [9.185, 4.072, 5.586], [0.815, 5.339, 12.342], [1.895, 0.267, 9.494], [9.222, 7.99, 9.842], [7.611, 7.894, 9.52], [2.905, 9.26, 7.578], [4.124, 9.521, 9.936], [5.682, 3.225, 9.682], [2.616, 9.373, 9.199], [1.441, 1.63, 7.281], [7.373, 2.01, 5.765], [2.531, 6.176, 7.295], [7.741, 3.559, 6.217], [5.068, 5.57, 7.575], [2.299, 7.861, 5.355], [6.284, 1.317, 8.037], [1.779, 1.521, 10.56], [1.37, 2.796, 9.576], [0.341, 6.389, 11.169], [6.124, 0.685, 11.349], [4.961, 9.266, 12.476], [8.574, 0.166, 7.307], [6.709, 7.054, 14.037], [7.752, 3.458, 7.872], [3.495, 5.682, 11.247], [6.899, 2.591, 8.947], [7.725, 1.16, 11.303], [5.403, 9.707, 10.974], [7.122, 0.737, 6.78], [2.515, 6.272, 5.678], [0.587, 4.054, 7.301], [3.205, 7.161, 11.862], [3.172, 1.716, 11.234], [3.41, 5.693, 9.652], [2.121, 0.061, 5.377], [1.067, 1.28, 5.712], [6.646, 5.735, 11.317], [4.037, 5.784, 5.201], [10.129, 0.573, 5.378], [1.541, 8.205, 9.627], [3.575, 5.255, 8.13], [0.416, 9.106, 6.802], [8.022, 2.251, 12.483], [7.108, 8.424, 6.381], [7.651, 4.486, 11.3], [5.492, 5.781, 6.015], [1.964, 9.177, 6.252], [6.691, 8.99, 10.298], [5.071, 5.285, 11.6], [1.657, 3.068, 8.017], [7.347, 8.009, 7.941], [10.246, -0.073, 12.211], [6.911, 6.492, 9.934], [6.373, 9.893, 6.222], [2.307, 4.72, 11.836], [10.452, 0.118, 13.798], [0.214, 7.882, 10.558], [0.985, 2.749, 5.003], [1.237, 5.369, 5.13], [8.026, 1.832, 9.886], [6.233, 7.219, 5.749], [6.572, 4.59, 5.689], [0.334, 4.105, 5.7], [7.159, 6.774, 12.503], [6.826, 8.59, 14.498], [2.224, 7.707, 20.907], [0.46, 2.774, 22.722], [3.972, 6.594, 21.194], [5.718, 5.187, 20.708], [0.566, 1.176, 19.03], [3.925, 1.131, 19.05], [7.477, -0.033, 22.659], [5.536, -0.116, 18.533], [3.968, 2.778, 22.721], [0.467, -0.035, 22.665], [3.966, 1.343, 21.196], [7.121, 2.442, 15.299], [0.472, 6.591, 21.201], [9.335, 5.105, 18.584], [7.464, 2.777, 22.718], [9.0, 3.24, 17.867], [2.1, 3.808, 16.953], [8.13, -0.261, 16.368], [2.309, 1.321, 17.016], [9.215, 3.926, 22.295], [5.48, 1.094, 16.965], [5.65, 5.116, 18.599], [2.211, -0.07, 20.71], [7.724, 1.845, 17.044], [2.271, 6.63, 17.049], [6.334, 4.279, 15.444], [2.214, 3.926, 22.296], [2.192, -0.001, 18.519], [5.716, 2.458, 20.9], [0.288, 7.394, 17.096], [3.965, 5.218, 22.662], [0.462, 1.34, 21.193], [3.979, 8.026, 22.722], [7.69, 8.204, 16.439], [0.526, 6.523, 19.034], [5.717, 3.928, 22.29], [7.472, 8.026, 22.72], [5.723, 7.71, 20.899], [4.098, 7.595, 17.087], [0.596, 4.001, 19.01], [9.215, 5.186, 20.715], [2.252, 5.141, 18.547], [3.982, 3.871, 18.634], [9.225, 9.179, 22.291], [9.226, 7.708, 20.907], [4.498, 3.516, 15.415], [8.976, 7.868, 17.907], [6.02, 8.643, 17.499], [0.477, 8.023, 22.728], [6.436, 3.642, 17.426], [3.963, 2.546, 17.112], [0.552, 2.58, 17.579], [7.468, 1.342, 21.189], [5.725, 9.176, 22.291], [7.475, 5.897, 19.004], [3.672, 9.162, 18.29], [5.72, -0.066, 20.708], [7.463, 5.219, 22.668], [7.472, 6.594, 21.195], [3.969, -0.033, 22.664], [2.214, 2.454, 20.91], [9.221, -0.067, 20.704], [2.209, 5.182, 20.712], [0.827, 9.489, 17.234], [5.29, 5.967, 16.81], [4.003, 6.442, 19.029], [3.559, 8.416, 15.296], [0.466, 5.215, 22.672], [2.224, 9.176, 22.296], [7.297, 0.903, 18.901], [9.214, 2.461, 20.902], [10.086, -0.323, 15.642], [5.178, 6.452, 14.096], [7.438, 6.366, 15.361], [6.629, 0.355, 14.215], [0.486, 1.164, 11.49], [4.914, 2.838, 11.725], [3.954, 7.92, 13.48], [10.012, 5.592, 16.76], [9.532, 5.776, 14.592], [9.239, 9.954, 18.678], [4.206, 1.652, 9.019], [9.864, 1.541, 16.3], [8.668, -0.068, 11.764], [9.747, 8.198, 15.451], [2.585, 4.878, 15.007]]}, "run_times": ["melt and quench of 2 cells with the learned potential PET-MAD, 64 runs (159 atoms): 3,221 to 5,228 s each on 4 vCPUs (AMD EPYC, Intel Xeon).", "r²SCAN relaxation, 124 runs (159 atoms): 97 to 925 s each on 16 vCPUs (AMD EPYC, Intel Xeon).", "HSE06 single point, 4 runs (159 atoms): 355 to 766 s each on 16 vCPUs (AMD EPYC, Intel Xeon)."]}